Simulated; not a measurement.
{"property": "core-level binding energies and their shifts (XPS)", "surface": "α-cristobalite SiO₂(101) with 4.9 single silanols per nm²", "species": "What this step leaves on the surface.", "step": "Hydrogen abstraction by a radical, on α-cristobalite SiO₂(101) with 4.9 single silanols per nm²: first SiMe₂(NMe₂)₂ binds at O–H and loses NMe₂ as HNMe₂; and in this step the radical H takes a hydrogen from the grafted group's Me", "equation": "O–SiMe₂(NMe₂)* + H → O–SiMe(NMe₂)(CH₂)* + H₂", "notation": "A star marks what is bound to the surface. The atoms before a grafted atom count the surface's hydrogens that its ligands have taken, and it may be bonded to more. Me is methyl and NMe₂ is dimethylamido.", "molecules": ["SiMe₂(NMe₂)₂, bis(dimethylamino)dimethylsilane", "H, hydrogen atom"], "structure_from": "r²SCAN+rVV10 in our DFT code relaxed it, after a search with a learned potential. In that functional the step's energy is -0.15 eV, where a negative one is downhill. That doesn't show that the step occurs, and the product may have lower forms.", "series": ["Core levels after a step on α-cristobalite SiO₂(101) with 4.9 single silanols per nm²: first a precursor of Si binds at O–H and loses NMe₂ as HNMe₂; and in this step the radical H takes a hydrogen from the grafted group's Me, changing the rest of the precursor", "Core levels after a step on α-cristobalite SiO₂(101) with 4.9 single silanols per nm²: first SiMe₂(NMe₂)₂ binds at O–H and loses NMe₂ as HNMe₂; and in this step the radical H takes a hydrogen from the grafted group's L, changing which ligand L reacts", "Core levels after a step on α-cristobalite SiO₂(101) with 4.9 single silanols per nm²: first SiMe₂(NMe₂)₂ binds at O–H and loses NMe₂ as HNMe₂; and in this step the radical R takes a hydrogen from the grafted group's Me, changing the radical R"], "slab": "The slab was cut from the bulk crystal, with two sheets of tetrahedra. Its lowest layers are held at the bulk's places, and their cut bonds are capped with H. Its top was annealed with the learned potential PET-MAD-S 1.6, and r²SCAN+rVV10 then chose among several forms. Here its cell has 64 O, 33 Si, 26 H, 4 C and N in all, on 1.63 nm², which makes 0.61 of the added species per nm².", "definition": "A binding energy is the energy that takes one electron out of that atom's core shell, with the other electrons relaxed and the nuclei held, as in the main line of an X-ray photoelectron spectrum (XPS). It counts from the clean face's vacuum level, with the substrate's own lines held where they are on the clean face, as spectra are aligned in practice. A measured spectrum counts from the sample's Fermi level, and so lies several eV lower, so it's the distances between the lines here, the substrate's included, that compare with one. A shift is this line less the other, so that a positive one is a higher binding energy. Its initial-state part is the change in the depth of the shell's Kohn–Sham level without a hole, and its final-state part is the rest, which is negative where the hole is better screened. Satellites, multiplets and vibrations are left out.", "method": "Plane-wave PAW DFT in VASP 6.6.1, in r²SCAN, HSE06 and PBEsol, all on that one structure, with a cutoff of 450 eV, real-space projectors, Gaussian smearing of 0.05 eV, the Γ point, and the Coulomb kernel cut off across the vacuum. The PAW files are O, Si_GW, H, C and N_GW. Each energy is the difference of two self-consistent total energies, with and without the hole (ΔSCF). The hole is spherical and has no spin, and the rest of the core is frozen. The runs are spin-polarised, with the total moment held at 1 μB. The electron leaves the slab. Our own classical correction turns the thin slab, with a hole in every cell, into a thick solid with one hole. It treats the hole as a charge in a layered dielectric (after Komsa and Pasquarello, Phys. Rev. Lett. 110, 095505, 2013), whose permittivity is the slab's own answer to a field in r²SCAN. With a hole the bands' fillings are held, with few or no empty bands, so VASP's warnings of too few bands and of their order are expected. The energy is minimised until a step gains under 3 meV, or for at most 21 steps (twice, if those still gain over 30), in PBEsol from the ground state's orbitals, and then in each other functional from the last one's. That aims at the state which grows out of the ground state, though where the hole pulls an empty level down, electrons can drift into it. Charges are Bader's, from critic2, and count the hole's own. They're only a rough guide to a shift, since a hole makes its atom's basin swell, and the border between two atoms of one element moves easily. So a species' gain of Bader electrons overstates what the hole draws from the slab, most of all where its atom is bonded to the surface. A bond here is a distance within about 0.4 Å of the sum of two covalent radii. For H that is 0.3 Å, so a line's fragment may be named without an H that bridges to the surface.", "scale": "The calculation gives only differences, so each functional is made to match one measured line of each element, which no shift depends on: Si 2p3/2 at 107.1 eV in SiH4 gas (our estimate from the 107.3 eV that Ozaki et al., 2016 give for Si 2p, which we take for the doublet's centre); N 1s at 405.52 eV in NH3 gas (as given by Jana and Herbert, 2023); C 1s at 290.84 eV in CH4 gas (as given by Wang and Chong, 2025); O 1s at 539.9 eV in H2O gas (as given by Ozaki et al., 2016).", "known_errors": "Our lab check was on OH, water and small molecules on oxides, half of them on TiO₂. r²SCAN missed 14 measured shifts between two lines of one element in one sample by 0.30 eV on average, or 11% of their mean size (HSE06 by 0.31 eV and PBEsol by 0.29 eV), and by 1.1 at most, and had the right sign in 14 of the 14 of 0.2 eV or more. It missed 4 distances between lines of unlike elements by 0.34 eV on average, or 0.16% (HSE06 by 0.26 eV and PBEsol by 0.53 eV), and by 0.5 at most. That met our own marks. It had no case like this one, with such a species on this sort of substrate, so these values' errors may be larger. On the molecules by which we chose the PAW files, r²SCAN's shifts differed on average from those of all-electron PySCF, whose whole core relaxes, by 0.18 eV for Si (7%; 6 molecules; 0.11 eV in the final-state part alone), 0.04 eV for N (1%; 8 molecules; 0.02 eV in the final-state part alone), 0.05 eV for C (1%; 10 molecules; 0.03 eV in the final-state part alone) and 0.03 eV for O (2%; 8 molecules; 0.05 eV in the final-state part alone). In tests on a few insulators and semiconductors, a line moved by 0.03 eV on average and 0.16 at most with the holes twice as far apart, at the same coverage (21 holes, in PBEsol); by 0.03 eV on average and 0.10 at most with a thicker slab (9 holes, in PBEsol); by 0.01 eV on average and 0.08 at most with a finer k-mesh (15 holes, in PBEsol); by 0.03 eV on average and 0.13 at most with a cutoff of 600 eV and exact projectors (9 holes, in r²SCAN). Between our thin slabs of one compound, the distance of the substrate's own lines from each other varies by up to about 0.4 eV (0.7 in SrTiO₃). No shift of a surface species from a free molecule was checked against measurements, and such a one also has the error of the face's vacuum level. The lines are for this coverage, and include the field of the species in the other cells. In three PBEsol tests outside metals, a quarter of the coverage moved a line by 0.14 to 0.37 eV, or 14 to 27% of the species' change to the vacuum level. A line also depends on its structure: bonds 0.02 Å shorter moved one molecule's Hf 4f by 0.22 eV.", "substrate": {"about": "Its own lines are of a hole on one atom near the clean slab's middle, which is only 4 Å under its outermost atoms, moved by their initial-state shifts to the mean of that element's atoms there.", "binding_energy_eV": {"Si 2p3/2": {"r²SCAN": 108.64, "HSE06": 108.69, "PBEsol": 108.4}, "O 1s": {"r²SCAN": 537.97, "HSE06": 537.95, "PBEsol": 537.94}}, "electronic_permittivity_in_the_slab's_middle_in_r²SCAN": 2.2, "change_of_the_vacuum_level_from_the_clean_face's_in_r²SCAN_eV": -0.62}, "lines": [{"line": "Si 2p3/2", "atom": "Si1", "which_is": "Si in C4H11NSi, bonded to N and 2 C, and to O of the surface", "atoms_like_it_with_itself": 1, "bond_lengths_ang": {"N": [1.76], "C": [1.83, 1.85], "surface O": [1.64]}, "height_over_the_clean_face's_outermost_heavy_atom_ang": 1.6, "binding_energy_eV": {"r²SCAN": 107.12, "HSE06": 107.18, "PBEsol": 107.03}, "shifts": [{"from": "the substrate's own line", "eV": {"r²SCAN": -1.52, "HSE06": -1.51, "PBEsol": -1.38}, "initial-state_part_in_r²SCAN_eV": -1.25, "final-state_part_in_r²SCAN_eV": -0.27}, {"from": "free SiMe2(NMe2)2's Si bonded to 2 N and 2 C", "eV": {"r²SCAN": 1.18, "HSE06": 1.21, "PBEsol": 1.12}, "initial-state_part_in_r²SCAN_eV": 1.58, "final-state_part_in_r²SCAN_eV": -0.4}], "in_r²SCAN": {"bader_charge_without_and_with_the_hole_e": [2.98, 2.59], "species'_gain_of_bader_electrons_with_the_hole": 0.21, "correction_for_the_hole's_images_already_included_eV": 2.24}}, {"line": "N 1s", "atom": "N2", "which_is": "N in C4H11NSi, bonded to 2 C and Si", "atoms_like_it_with_itself": 1, "bond_lengths_ang": {"C": [1.47, 1.47], "Si": [1.76]}, "hydrogen_bonds": ["accepted from O, 1.60 Å from the H"], "height_over_the_clean_face's_outermost_heavy_atom_ang": 1.7, "binding_energy_eV": {"r²SCAN": 404.56, "HSE06": 404.59, "PBEsol": 404.71}, "shifts": [{"from": "free SiMe2(NMe2)2's N bonded to 2 C and Si", "eV": {"r²SCAN": 0.9, "HSE06": 0.91, "PBEsol": 0.9}, "initial-state_part_in_r²SCAN_eV": 1.61, "final-state_part_in_r²SCAN_eV": -0.71}], "in_r²SCAN": {"bader_charge_without_and_with_the_hole_e": [-1.51, -1.32], "species'_gain_of_bader_electrons_with_the_hole": 0.13, "correction_for_the_hole's_images_already_included_eV": 2.25}}, {"line": "C 1s", "atom": "C3", "which_is": "C in C4H11NSi, bonded to 3 H and N", "atoms_like_it_with_itself": 2, "bond_lengths_ang": {"H": [1.09, 1.09, 1.1], "N": [1.47]}, "height_over_the_clean_face's_outermost_heavy_atom_ang": 1.7, "binding_energy_eV": {"r²SCAN": 291.21, "HSE06": 291.23, "PBEsol": 291.16}, "shifts": [{"from": "free SiMe2(NMe2)2's C bonded to 3 H and N", "eV": {"r²SCAN": 0.17, "HSE06": 0.18, "PBEsol": 0.15}, "initial-state_part_in_r²SCAN_eV": 0.79, "final-state_part_in_r²SCAN_eV": -0.62}], "in_r²SCAN": {"bader_charge_without_and_with_the_hole_e": [0.31, -0.78], "species'_gain_of_bader_electrons_with_the_hole": 0.08, "range_of_the_like_atoms'_initial-state_shifts_from_this_one_eV": [0.0, 0.33], "correction_for_the_hole's_images_already_included_eV": 2.24}}, {"line": "C 1s", "atom": "C4", "which_is": "C in C4H11NSi, bonded to 3 H and Si", "atoms_like_it_with_itself": 1, "bond_lengths_ang": {"H": [1.09, 1.09, 1.09], "Si": [1.85]}, "height_over_the_clean_face's_outermost_heavy_atom_ang": 1.8, "binding_energy_eV": {"r²SCAN": 289.96, "HSE06": 290.0, "PBEsol": 289.98}, "shifts": [{"from": "free SiMe2(NMe2)2's C bonded to 3 H and Si", "eV": {"r²SCAN": 0.38, "HSE06": 0.4, "PBEsol": 0.35}, "initial-state_part_in_r²SCAN_eV": 0.92, "final-state_part_in_r²SCAN_eV": -0.54}], "in_r²SCAN": {"bader_charge_without_and_with_the_hole_e": [-0.73, -1.41], "species'_gain_of_bader_electrons_with_the_hole": 0.08, "correction_for_the_hole's_images_already_included_eV": 2.25}}, {"line": "C 1s", "atom": "C5", "which_is": "C in C4H11NSi, bonded to 2 H and Si", "atoms_like_it_with_itself": 1, "bond_lengths_ang": {"H": [1.09, 1.09], "Si": [1.83]}, "height_over_the_clean_face's_outermost_heavy_atom_ang": 2.7, "rerun": "One of its first runs failed, stalled or didn't settle. So r²SCAN and HSE06 were run again from r²SCAN's own ground state, and those are the values here. At first r²SCAN gave 290.81 eV.", "doubt": "Its energy was slow to settle, probably as electrons drifted into a level that the hole pulls down. So every functional's value may include some or all of that transfer, and a measured line may be split, or lie higher. The atom has a moment, so its measured line is split by the hole's spin, and this is only about the mean of those parts.", "binding_energy_eV": {"HSE06": 290.96, "PBEsol": null}, "why_null": {"PBEsol": "Its electrons didn't reach self-consistency."}, "shifts": [{"from": "free SiMe2(NMe2)2's C bonded to 3 H and Si", "eV": {"HSE06": 1.36}, "initial-state_part_in_r²SCAN_eV": 1.45, "final-state_part_in_r²SCAN_eV": -0.37}], "in_r²SCAN": {"bader_charge_without_and_with_the_hole_e": [-0.77, -1.17], "species'_gain_of_bader_electrons_with_the_hole": 0.16, "moment_without_and_with_the_hole_muB": [0.45, 0.51], "correction_for_the_hole's_images_already_included_eV": 2.28}}, {"line": "O 1s", "atom": "O6", "which_is": "surface O bonded to Si, and to Si of the species", "atoms_like_it_with_itself": 1, "bond_lengths_ang": {"Si": [1.61], "species Si": [1.64]}, "height_over_the_clean_face's_outermost_heavy_atom_ang": 0.0, "binding_energy_eV": {"r²SCAN": 537.72, "HSE06": 537.69, "PBEsol": 537.72}, "shifts": [{"from": "the substrate's own line", "eV": {"r²SCAN": -0.25, "HSE06": -0.27, "PBEsol": -0.22}, "initial-state_part_in_r²SCAN_eV": -0.19, "final-state_part_in_r²SCAN_eV": -0.06}], "in_r²SCAN": {"bader_charge_without_and_with_the_hole_e": [-1.63, -0.91], "correction_for_the_hole's_images_already_included_eV": 2.12}}], "agreement_of_the_functionals": {"shifts_whose_sign_they_agree_on": 7, "shifts_whose_sign_they_disagree_on": 0, "their_mean_span": "0.10 eV, or 12% of the shifts' mean size"}, "clean_face's_top_atoms'_binding_energies_in_r²SCAN_eV": ["O bonded to H and Si, 0.3 Å deep: 538.52", "Si bonded to 4 O, 1.4 Å deep: 108.74", "O bonded to 2 Si, 1.3 Å deep: 538.13", "Si bonded to 4 O, 1.8 Å deep: 108.64", "O bonded to 2 Si, 1.9 Å deep: 538.04", "Si bonded to 4 O, 2.3 Å deep: 108.73", "O bonded to 2 Si, 2.9 Å deep: 537.98", "Si bonded to 4 O, 2.9 Å deep: 108.63"], "structure": {"about": "In Å, with z along the outward normal. The atoms with lines are numbered, and the rest of the species and the slab's nearest atoms follow.", "cell_ang": [[12.857, 0.0, 0.0], [-2.052, 12.692, 0.0], [0.0, 0.0, 22.0]], "atoms": ["Si1 0.00 0.00 0.00", "N2 -1.56 -0.82 0.12", "C3 -1.49 -2.29 0.10", "C4 -0.26 1.82 0.24", "C5 1.23 -0.70 1.17", "O6 0.54 -0.32 -1.51", "H -0.46 2.07 1.29", "H 0.65 2.35 -0.05", "H -1.08 2.20 -0.36", "H 2.03 -1.36 0.85", "H 1.22 -0.49 2.23", "C -2.49 -0.35 1.15", "H -2.59 0.73 1.10", "H -2.18 -0.64 2.16", "H -3.48 -0.79 0.96", "H -0.76 -2.63 -0.63", "H -2.47 -2.70 -0.17", "H -1.20 -2.69 1.08", "H -2.41 -0.56 -1.21", "Si 0.71 0.39 -2.95", "O 0.85 -3.87 -1.80", "H -3.23 1.68 -1.67", "O -3.34 2.65 -1.60", "O -3.08 -0.37 -1.96", "O 0.93 -0.74 -4.08", "O -0.65 1.20 -3.31", "O 1.95 1.43 -2.88", "H 1.76 -3.70 -1.53", "O -2.32 -2.61 -3.31", "O -1.77 4.46 -2.88", "Si 0.62 -4.45 -3.29", "Si -3.04 3.46 -2.98", "O 3.12 -1.93 -3.31", "Si -3.15 -1.21 -3.34"]}, "run_times": ["the ground state of a slab in VASP, in PBEsol and then r²SCAN and then HSE06, with its answer to a field (128 atoms): 2,191 s on 16 vCPUs (AMD EPYC).", "a core hole of a slab in VASP, in PBEsol and then r²SCAN and then HSE06, 6 runs (128 atoms): 1,001 to 1,737 s each on 16 vCPUs (AMD EPYC, Intel Xeon).", "a core hole of a slab in VASP, in r²SCAN and then HSE06 (128 atoms): 2,029 s on 16 vCPUs (Intel Xeon)."]}